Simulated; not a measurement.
{"formula": "YCu7O12", "space_group": "Im-3", "property": "surface energy and band edges", "of": {"face": "(2 1 1)", "terminations": ["O, with YCu (out of YCu3) at 0.09 Å, O at 0.18 Å, O at 0.50 Å and O at 1.14 Å beneath it as cut", "O, with 2 Cu (out of YCu3) at 0.64 Å and O at 1.04 Å beneath it as cut"]}, "method": {"name": "r²SCAN on a slab", "program": "dft", "known_error": "Magnets with a gap are untested, and on ten faces of other crystals ionisation energies were on average 0.8 eV too low in r²SCAN and 0.4 eV off in HSE06, and up to 1.7 and 1.1 too low."}, "notes": ["The slab was started in the crystal's magnetic order, and no other was tried at the face.", "The band edges given are the crystal's own.", "The surface stress is rough: in our test on one face of a metal, it went from 0.8 to 1.9 N/m with the mesh and the thickness.", "The moments are sizes, for each element's outermost atoms, however deep those lie. Each is within a sphere whose radius is about 0.4 of its atom's shortest bond, so a change in that bond at the face changes the value by that alone.", "The cut isn't flat, but goes round some atoms.", "The cut breaks 15.6 Cu–O (1.85 to 1.94 Å) and 9.4 Y–O (2.54 Å) bonds per nm², for the two new faces together.", "The slab's two sides differ, so its energy and stress are their means, and any pair of numbers is in the order of the terminations.", "The slab's atoms weren't shaken in DFT, so any distortion that orders the orbitals at the face may have been missed. In our tests with a U on six faces whose ions have a choice of orbitals, shaking lowered two surface energies, by 12 and 23%.", "The slab is bare and stoichiometric. A learned potential (PET-OMat) chose its cut and starting positions, from which r²SCAN relaxed it, with its middle held. A reconstruction may have been missed.", "The remaining notes are on the crystal's structure and ground state.", "r²SCAN can choose the wrong magnetic order, or give one to a crystal that really has none."], "caution": "Some of these results are doubtful; see the notes after them.", "values": {"mean_surface_energy_J_per_m2": 1.4, "ionisation_energy_eV": [6.03, 6.59], "electron_affinity_eV": [5.58, 6.14], "work_function_eV": [5.82, 6.38], "mean_tensile_surface_stress_averaged_over_directions_N_per_m": 0.7, "outer_atoms_move_out_from_slab_middle_A": [{"O": -0.03}, {"O": 0.05}], "moment_within_spheres_of_topmost_atoms_μB": [{"Cu": 0.2}, {"Cu": {"least": 0.14, "greatest": 0.59}}], "their_moment_within_spheres_in_the_crystal_μB": [{"Cu": 0.76}, {"Cu": {"least": 0, "greatest": 0.76}}]}, "structure": {"cell": {"a": 7.227}, "sites": [["Y", "2a", 0, 0, 0], ["Cu", "6b", 0, 0.5, 0.5], ["Cu", "8c", 0.25, 0.25, 0.25], ["O", "24g", 0, 0.1691, 0.3075]], "relaxed_in": "r²SCAN", "starting_structure": "a calculated one from the Materials Project", "slab": {"atoms": 240, "thickness_A": 17.7, "surface_cell": {"a": 10.22, "b": 12.52, "gamma": 90.0}}}, "ground_state": {"method": "r²SCAN", "program": "dft", "energy_above_hull_meV_per_atom": 24, "magnetic_order": "antiferromagnetic"}, "notes_on_the_results": {"notes": ["Those differ slightly, which adds to the error of any difference between the runs, and can by itself fail a check.", "Relaxing forms new Cu–O bonds of 1.95 Å in place of severed ones.", "The slab has next to no gap. That may be because its faces have states of their own or charge passes between them, but also because its d or f electrons have filled other orbitals than in the crystal, so all its values are doubtful.", "HSE06 wasn't run on this slab, and so gives no band edges, but it gives the crystal a gap of 1.88 eV.", "The surface stress isn't converged with thickness: a thinner slab gives 0.9 N/m.", "Another cut of this face gives 1.43 J/m², as the mean of its two sides.", "The remaining notes are on the crystal's structure and ground state.", "Without a U, the gap in r²SCAN of a compound with moments on an open d shell can be several times too narrow."]}, "run_times": {"this_property": ["The learned potential PET-OMat, first guess at the structure, which DFT may not use (40 atoms): 10 s on 4 vCPUs (AMD EPYC).", "The learned potential PET-OMat, screening and relaxations of candidate slabs, 5 runs: from 12 s (at most 96 atoms) to 3.2 min (at most 96 atoms, 2 faces) on 16 vCPUs (AMD EPYC), summing to 11 min.", "r²SCAN single point, 23 runs (spin-polarised): from 29 s (40 atoms, 84 k-points) to 40 min (120 atoms, 48 k-points, cell with vacuum) on 16 vCPUs, summing to 3.3 h.", "r²SCAN single point, 8 runs (spin-polarised, cell with vacuum): from 19 min (120 atoms, 48 k-points) to 85 min (240 atoms, 30 k-points) on 32 vCPUs, summing to 5.2 h.", "r²SCAN relaxation in a fixed cell, 14 runs (spin-polarised, cell with vacuum): from 2.9 min (80 atoms, 12 k-points, 5 steps) to 20 min (160 atoms, 6 k-points, 10 steps) on 16 vCPUs (AMD EPYC), summing to 2.7 h.", "r²SCAN relaxation in a fixed cell, 3 runs (12 k-points, spin-polarised, cell with vacuum): from 19 min (160 atoms, 10 steps) to 70 min (240 atoms, 11 steps) on 32 vCPUs, summing to 2.2 h.", "r²SCAN single point with band energies, 4 runs (spin-polarised): from 15 s (40 atoms, 54 k-points, bands at 1 k-point) to 23 min (120 atoms, 48 k-points, bands at 17 k-points, cell with vacuum) on 16 vCPUs (AMD EPYC), summing to 44 min.", "r²SCAN single point with band energies (40 atoms, 3×3×3 k-mesh, bands at 1 k-point, spin-polarised): 19 s on 4 vCPUs (AMD EPYC).", "r²SCAN single point with band energies, 2 runs (240 atoms, 30 k-points, bands at 14 k-points, spin-polarised, cell with vacuum): 60 to 71 min each on 32 vCPUs (Intel Xeon).", "HSE06 single point with band energies (40 atoms, 3×3×3 k-mesh, bands at 3 k-points, spin-polarised): 82 s on 32 vCPUs (AMD EPYC).", "HSE06 single point, 2 runs (80 atoms, 6 k-points, spin-polarised, cell with vacuum): 19 to 25 min each on 16 vCPUs (AMD EPYC).", "HSE06 single point, 2 runs (80 atoms, 9 k-points, spin-polarised, cell with vacuum): 12 min each on 32 vCPUs (AMD EPYC).", "r²SCAN single point, with its SCF unconverged (120 atoms, 12 k-points, spin-polarised, cell with vacuum): 50 min on 16 vCPUs (AMD EPYC).", "r²SCAN single point (120 atoms, 12 k-points, spin-polarised, cell with vacuum): 2.1 h on 32 vCPUs (AMD EPYC).", "Together these used 523 vCPU-hours.", "These runs were for 6 cuts of its faces together."]}}